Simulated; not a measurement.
{"formula": "Ba2Ag2USe5", "space_group": "C2/m", "property": "magnetic ordering temperature, exchange couplings and magnons", "method": {"name": "r²SCAN+rVV10 fit to collinear orders' energies, with a classical Monte Carlo", "program": "The DFT code and UppASD 6.0.2", "known_error": "Our tests had too few crystals with such spins to give its error."}, "notes": ["The couplings are from the energies of collinear orders, with the relaxed crystal held. 14 runs were made, in cells of up to 40 atoms. The k-meshes have 18 to 48 points.", "The Curie–Weiss temperature is much rougher than an ordering temperature, and can have the wrong sign where couplings compete.", "With the same couplings, quantum spins S would have mean-field and Curie–Weiss temperatures (S + 1)/S times as large as these classical ones.", "The remaining notes are on the crystal's structure and ground state.", "A partly filled 5f shell has several states in r²SCAN, and a calculation can end in one that is up to 0.1 eV per atom above the lowest, with another gap and another ranking of the magnetic orders.", "The ground state's moments on uranium are the spins alone, without the orbital moments that spin–orbit coupling brings. The real moments on uranium, and their order, may be quite different, or they may vanish.", "r²SCAN puts the filled 5f levels of uranium too high and the empty ones too low, so the real gap may be much wider than r²SCAN's.", "r²SCAN+rVV10 can choose the wrong magnetic order, or give one to a crystal that really has none."], "caution": "Some of these results are doubtful; see the notes after them.", "structure": {"cell": {"a": 14.313, "b": 4.352, "c": 10.267, "beta": 118.58}, "sites": [["Ag", "4i", 0.4264, 0, 0.6891], ["Ba", "4i", 0.1654, 0, 0.7219], ["U", "2a", 0, 0, 0], ["Se", "2d", 0, 0.5, 0.5], ["Se", "4i", 0.1681, 0, 0.2924], ["Se", "4i", 0.3867, 0, 0.0561]], "relaxed_in": "r²SCAN+rVV10", "starting_structure": "a calculated one, made by putting other elements into a structure from the Materials Project or the Crystallography Open Database and relaxing it with the learned potential PET-OMat"}, "values": {"neel_temperature_K": null}, "ground_state": {"method": "r²SCAN+rVV10", "program": "dft", "energy_above_hull_meV_per_atom": 0, "magnetic_order": "antiferromagnetic"}, "notes_on_the_results": {"notes": ["Those differ slightly, which adds to the error of any difference between the runs, and can by itself fail a check.", "The fit is too poor for any of the figures below to be given as a value. Such a misfit comes from couplings of more than two spins, from orbitals that are filled differently in different orders, or from longer couplings than could be fitted.", "They are fitted to E = −Σ J e·e over pairs of unit vectors, so a positive J favours parallel spins. There are 4 couplings, out to 9.5 Å, which take in those of longer bonds. Of the couplings, 3 are too small to tell from none, and taken as none. The fit misses the energies by 3.2 meV per spin, where those energies span 9.7 meV per spin. The spins are U 2.0 μB, by the orders' net moments. Spin–orbit coupling is left out, and the functional describes the f moments of U badly, so what follows may be far from the truth.", "The chief couplings in meV, each with the first atom's number of such neighbours and how their spins lie: U–U +2.83 (2 at 4.35 Å, opposed).", "All of one atom's couplings add up to: U −5.66 meV. In such a sum each counts as positive where it favours this order. In the model, parallel spins lie 5.7 meV per spin below this order, with the structure held.", "Cooled in UppASD, the model ends in a spiral or canted state, 5.7 meV per spin below this order. In that state the U–U pairs at 4.35 Å that are opposed in this order have a mean cosine of +1.00. The gain is under twice what the fit misses its own energies by, so it doesn't show which state is really lower.", "In a classical Monte Carlo (UppASD) it is disordered even at a twenty-fifth of the 22 K of mean field, so no ordering temperature or magnons are given. Its couplings of over a twentieth of the strongest join the spins only into chains. The Curie–Weiss temperature is +22 K for these classical spins."]}, "run_times": {"this_property": ["r²SCAN+rVV10 single point, 12 runs (spin-polarised): from 31 s to 6.9 min (both of those: 40 atoms, 18 k-points) on 16 vCPUs, summing to 27 min.", "r²SCAN+rVV10 single point, 2 runs (20 atoms, spin-polarised): 2.1 min (48 k-points) and 2.2 min (36 k-points) on 16 vCPUs (Intel Xeon).", "UppASD, classical Heisenberg Monte Carlo temperature scan with the model's ground state (2 spins and 2 couplings per cell, supercells of some thousands of spins): 22 s on 16 vCPUs (AMD EPYC).", "Together these used 8.4 vCPU-hours."]}}